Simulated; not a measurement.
{"formula": "Ti2InB2", "space_group": "Cmmm", "property": "plasma frequency and Fermi velocity", "method": {"name": "r²SCAN", "program": "The DFT code and BoltzTraP2 26.3.1", "known_error": "In our tests on 28 metals, its plasma frequencies missed the measured ones by 13% in the median and were mostly too high, most of all in the magnets Fe and FeSn, at 1.7 and 2.6 times the measured."}, "notes": ["BoltzTraP2 interpolated the bands from 528 irreducible k-points. The sums over the Fermi surface are at 300 K, without spin–orbit coupling. The plasma frequency is Drude's, unscreened. All electrons are taken to have one mean free path λ, which isn't calculated. Correlations that make electrons heavier are left out."], "structure": {"cell": {"a": 3.055, "b": 12.658, "c": 3.268}, "sites": [["Ti", "4i", 0, 0.1544, 0], ["In", "2c", 0.5, 0, 0.5], ["B", "4j", 0, 0.2809, 0.5]], "relaxed_in": "r²SCAN", "starting_structure": "a calculated one from the Open Quantum Materials Database"}, "values": {"plasma_frequency_eV": 3.67, "rms_fermi_velocity_1e5_m_per_s": 4.06, "resistivity_times_mean_free_path_1e-16_ohm_m2": 16.2, "lowest_plasma_frequency_eV": 2.88, "highest_plasma_frequency_eV": 4.55, "resistivity_times_mean_free_path_along_best_axis_1e-16_ohm_m2": 10.9, "resistivity_times_mean_free_path_along_worst_axis_1e-16_ohm_m2": 21.4}, "ground_state": {"method": "r²SCAN", "program": "dft", "energy_above_hull_meV_per_atom": 102, "magnetic_order": "none"}, "notes_on_the_results": {"notes": ["The plasma frequency is 4.55 eV along c, 3.37 along a and 2.88 along b, with a root mean square of 3.67. On their own k-mesh, these sums have 0.39 states per eV and atom at the Fermi level.", "The resistivity times λ is 10.9 × 10⁻¹⁶ Ω m² along c, 21.2 along a and 21.4 along b, with a harmonic mean of 16.2.", "The remaining notes are on the crystal's structure and ground state.", "The crystal lies 102 meV per atom above another structure of this formula, one from our own calculations in space group P-6m2."]}, "run_times": {"this_property": ["r²SCAN single point with band energies, 3 runs (5 atoms, 720 k-points): from 11 s (bands at 192 k-points) to 19 s (bands at 528 k-points) on 4 vCPUs (Intel Xeon), summing to 42 s.", "BoltzTraP2, band interpolation and Boltzmann transport, 2 runs (5 atoms, 4 bands): 4 s (192 irreducible k-points) and 4 s (528 irreducible k-points) on 4 vCPUs (AMD EPYC).", "Together these used 3.3 vCPU-minutes."]}}